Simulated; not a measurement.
{"formula": "MnGeO", "space_group": "Cm", "property": "relaxed structure and formation energy", "method": {"name": "r²SCAN", "program": "dft", "known_error": "On oxides and halides in our tests, it missed measured formation enthalpies by 0.07 eV per atom and volumes by 1% on average. Its competing phases and elements may have used any of our builds. Put on one zero, their energies agreed within 0.13 meV per atom in nine of ten, but about one magnetic run in fifty ended in another state."}, "notes": ["A learned potential took the relaxation's first steps, and DFT finished it. No distortion of lower symmetry was looked for, except any that an order of spins or orbitals brings, so the crystal may be unstable against one.", "The hull is built from a list of measured and predicted phases of these elements, in the same method. Most of those were relaxed by a learned potential and then loosely by DFT, which in a few left the potential's cell as it was.", "In our tests the cohesive energies of 22 transition metals missed by 0.4 eV per atom on average, and a compound carries its elements' errors in proportion.", "The states at the Fermi level are averaged over about 0.1 eV.", "A label such as Mn1 counts that element's sites, in the structure's order.", "Without a U, r²SCAN can turn an insulating oxide or halide with moments into a metal.", "r²SCAN can give a metal moments that are too large, or that the real one lacks, and can choose the wrong order.", "r²SCAN's large moments on Mn made several metals' volumes over 5% too large in our tests."], "caution": "Some of these results are doubtful; see the notes after them.", "structure": {"cell": {"a": 13.21, "b": 2.889, "c": 5.336, "beta": 114.36}, "sites": [["Mn", "2a", 0, 0, 0], ["Mn", "2a", 0.3542, 0, 0.3685], ["Ge", "2a", 0.6441, 0, 0.4902], ["Ge", "2a", 0.6831, 0, 0.0133], ["O", "2a", 0.4874, 0, 0.2545], ["O", "2a", 0.8968, 0, 0.6237]], "relaxed_in": "r²SCAN", "before_relaxation": {"source": "a calculated one from the Alexandria database", "space_group": "Cm", "cell": {"a": 13.278, "b": 3.131, "c": 5.329, "beta": 113.2}, "sites": [["Mn", "2a", 0, 0, 0], ["Mn", "2a", 0.356, 0, 0.3782], ["Ge", "2a", 0.645, 0, 0.488], ["Ge", "2a", 0.6862, 0, 0.0171], ["O", "2a", 0.4906, 0, 0.2604], ["O", "2a", 0.8863, 0, 0.6327]]}}, "values": {"formation_energy_eV_per_atom": -0.981, "energy_above_hull_meV_per_atom": 292, "cohesive_energy_eV_per_atom": 4.3, "band_gap_eV": 0.0, "states_at_fermi_level_per_eV_per_atom": 0.25, "unenhanced_sommerfeld_coefficient_mJ_per_K2_per_mol_of_atoms": 0.6, "density_g_per_cm3": 5.14, "volume_Å3_per_atom": 15.46, "magnetic_order": "antiferromagnetic", "kind_of_order_is_decided_in_this_method": true, "net_moment_μB_per_formula_unit": 0.0, "dimensions_of_bonding": 3, "is_polar": true, "nearest_neighbours_Å": {"Mn–O": 1.9, "Ge–O": 1.93, "Ge–Ge": 2.62}, "neighbours": {"Mn1": "3 O (1 at 1.91 and 2 at 2.04 Å), 2 Ge at 2.79 Å and 2 Mn at 2.89 Å", "Mn2": "3 O (2 at 1.90 and 1 at 2.09 Å), 2 Ge at 2.69 Å and 2 Mn at 2.89 Å", "Ge1": "1 O at 1.93 Å and 2 Ge at 2.62 and 2.80 Å", "Ge2": "4 Ge (1 at 2.62, 1 at 2.80 and 2 at 2.89 Å) and 4 Mn (2 at 2.69 and 2 at 2.79 Å)", "O1": "1 Ge at 1.93 Å and 3 Mn (2 at 2.04 and 1 at 2.09 Å)", "O2": "3 Mn (2 at 1.90 and 1 at 1.91 Å)"}, "lowest_mixture_of_other_formulas": [{"formula": "MnO", "space_group": "I-4m2", "share_of_atoms": 0.667, "formation_energy_eV_per_atom": -1.911, "structure_is_from": "our own calculations"}, {"formula": "Ge", "share_of_atoms": 0.333}], "energy_above_that_mixture_meV_per_atom": 292}, "notes_on_the_results": {"notes": ["Through its 3 O, each Mn shares corners with 6 Mn (Mn–O–Mn 90 to 129°). That count leaves out Ge.", "The formation energy is relative to antiferromagnetic δ-Mn (lower in r²SCAN than its usual form), diamond Ge and O₂ molecules.", "Another structure of this formula, one from Alexandria in space group Imm2, lies 12 meV per atom below the crystal. That structure has a formation energy of −0.993 eV per atom and 14.3 Å³ per atom, and is listed with 6 atoms in its primitive cell. On its own mesh of k-points, that structure's gap is zero in r²SCAN (a full calculation may find another magnetic order, and a gap that differs by about 1 eV).", "The MnO in the mixture lies 37 meV per atom below its usual form, which is in space group Fm-3m (COD 9006658).", "In its magnetic order, a distortion strains the crystal by up to 0.3% and shifts atoms by up to 0.03 Å, which is averaged out in the structure that is given.", "Its electrons could fill whole bands, but these overlap the next by at least 1.47 eV."]}, "run_times": {"relaxation_and_ground_state": ["The learned potential PET-OMat, first guess at the structure, which DFT may not use (6 atoms): 10 s on 4 vCPUs (AMD EPYC).", "r²SCAN single point, 7 runs (6 atoms, spin-polarised): from 12 s (96 k-points) to 59 s (480 k-points, light settings) on 4 vCPUs (Intel Xeon), summing to 5.5 min.", "r²SCAN single point, 21 runs (spin-polarised): from 11 s (6 atoms, 600 k-points, light settings) to 1.7 min (24 atoms, 160 k-points, light settings) on 16 vCPUs (Intel Xeon), summing to 10 min.", "r²SCAN relaxation, 4 runs (spin-polarised): from 33 s (6 atoms, 384 k-points, 8 steps) to 1.8 min (12 atoms, 560 k-points, 9 steps) on 16 vCPUs, summing to 4.3 min.", "r²SCAN single point with band energies (12 atoms, 560 k-points, bands at 643 k-points, spin-polarised): 1.9 min on 16 vCPUs (Intel Xeon).", "Together these used 4.7 vCPU-hours."]}}